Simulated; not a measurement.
{"formula": "Co3Ge7", "space_group": "Im-3m", "property": "orbital make-up of the electronic states", "method": {"name": "r²SCAN, with Löwdin's projections of the states", "program": "our DFT code", "known_error": "In our tests on 61 crystals, our DFT code and VASP agreed within 0.05 eV on a centre and 1 point on a share nine times in ten, but another choice of orbitals often changes a share by 10 to 60% of itself, and typically moves a centre by 0.1 eV, or by 0.3 for an early metal's d and 0.7 for a metal's p."}, "notes": ["Our DFT code projects the states on free atoms' orbitals, made orthogonal by Löwdin's method, and our own script averages over energy, so counts and shares are approximate.", "A shell's centre is the mean energy of the middle 80% of its filled states, over all its element's atoms, and its marks are the means around their 10% and 90% points. Its count includes its share of the bonds, so a formally empty shell has one too.", "Energies are from the Fermi level, and states are counted down to −12 eV, or −17 for Ge 4s and Ge 4p. A shell may have gaps between its marks, so its centre is a mean and needn't be a level. Weight in a distant band can pull a mark far out, and the centre too.", "Densities of states are of both spins, and are converged to about 5%, except beside narrow peaks and in dips. Those at the Fermi level are averaged over about 0.1 eV, so beside a steep edge they take in its tail.", "The rest of the states lies in shells that aren't named, such as most elements' outer s, or in no orbital, as between the atoms. Most metals' empty p shells aren't projected on, so their neighbours' counts and shares take in part of that weight.", "The remaining notes are on the crystal's structure and ground state.", "r²SCAN puts the magnetic metals Cr, Fe and Co too low in energy beside many of their compounds, so one that has been made can seem unstable, most of all where that element is among its competing phases."], "values": {"filled_shells": {"Co 3d": {"electrons_per_atom": 8.0, "centre_eV": -2.39, "lower_mark_eV": -4.5, "upper_mark_eV": -1.4}, "Ge 4s": {"electrons_per_atom": 1.5, "centre_eV": -8.8, "lower_mark_eV": -12.4, "upper_mark_eV": -3.2}, "Ge 4p": {"electrons_per_atom": 2.6, "centre_eV": -4.48, "lower_mark_eV": -10.2, "upper_mark_eV": -1.1}}, "states_at_the_fermi_level_per_eV_per_atom": 0.17, "mean_states_per_eV_per_atom_in_ranges_from_the_fermi_level": {"−1.5 to 0 eV": 0.41, "−0.3 to 0 eV": 0.33, "0 to 0.3 eV": 0.29, "0 to 1.5 eV": 0.44}, "shares_at_the_fermi_level_percent": {"Ge 4p": 47, "Co 3d": 35, "Ge 4s": 13, "the rest": 4}, "states_at_the_fermi_level_per_eV_per_atom_of_its_element": {"Co 3d": 0.2, "Ge 4s": 0.033, "Ge 4p": 0.12}}, "structure": {"cell": {"a": 8.319}, "sites": [["Co", "12e", 0.3444, 0, 0], ["Ge", "12d", 0.25, 0, 0.5], ["Ge", "16f", 0.1647, 0.1647, 0.1647]], "relaxed_in": "r²SCAN", "starting_structure": "a calculated one from the Alexandria database"}, "ground_state": {"method": "r²SCAN", "program": "our DFT code", "energy_above_hull_meV_per_atom": 102, "magnetic_order": "none"}, "notes_on_the_results": {"notes": ["Within 1.5 eV of the Fermi level the density of states, per eV and atom and averaged over about 0.1 eV, is highest (1.39) at the lower end of that range. Within 1.5 eV of the Fermi level it is lowest (0.15) at +0.05 eV."]}, "run_times": {"this_property": ["Our DFT code, r²SCAN single point with density of states (20 atoms, 6×6×6 k-mesh, 11×11×11 k-mesh for the density of states): 27 s on 16 vCPUs (Intel Xeon)."]}}